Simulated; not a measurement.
{"material": "amorphous In₆₇Zr₁₇Al₁₆ oxide", "family": "amorphous oxide semiconductors", "design": {"base": "In", "second": "Zr", "second_percent": 17, "third": "Al", "third_percent": 16, "fourth": null, "fourth_percent": 0}, "nominal_atomic_percent": {"Al": 6.19, "In": 25.92, "O": 61.32, "Zr": 6.58}, "method": "The learned potential PET-MAD-S 1.6 cooled 6 melts of about 100 atoms (starting temperature 3100 to 3700 K) at 69 to 220 K/ps, with its pressure corrected to DFT's, to 45% of their starting temperature, and then to 300 K in a few ps. r²SCAN+rVV10 then relaxed each glass's atoms and volume at 0 K. Springs kept the hot anions from pairing. So fast a quench leaves more disorder than a real glass has, and the composition may really crystallise or unmix. VASP then calculated the cells in r²SCAN+rVV10 at one k-point, without spin. A cell counts as relaxed if no force is over 0.15 eV/Å. A learned potential proposes how the ions follow a strain or a field, and directions in which it slides are pinned. That can leave one cell's modulus a fifth too high. The moduli are Voigt's averages, an upper bound. Neighbours are counted within 1.32 times the cation's usual distance to its three nearest anions, and their means are over the cations. The mean bond length averages each kind of bond's median. The formation energy is from the elements' crystals and molecules, whose runs had their own cutoff and k-meshes, with no correction. The electrons' responses are plain r²SCAN's. The spectrum is of independent electrons on a finer mesh, with the empty bands raised by HSE06's shift. Tauc's line is fitted where α is 30,000 to 200,000 per cm, and no gap is given where it ends well below the cells' lowest transitions. The index is at 633 nm, from ε∞ in a finite field, with that spectrum's dispersion.", "check_against_measurements": {"summary": "Against measurements on dense films and bulk glasses of oxides and oxynitrides, this method's mean error, and its root-mean-square error in a change, were: density 1% low and 5% (45 cases); Young's modulus 18% low and 21% (29 cases); index 1% high and 3% (34 cases); dielectric constant κ 3% low and 37% (76 cases); Tauc gap 13% low and 23% (31 cases, and 1 with no value). Over amorphous materials of all sorts, they were 1% high and 2% for 50 bond lengths, and 1% high and 13% for 53 coordination numbers. No formation energy or thermal conductivity was compared.", "properties": {"density": {"bar": "met", "least_change_taken_as_resolved": "12%"}, "Young's modulus": {"bar": "missed, with an error in a change of 21% (23% among films), against a bar of 11% and 64% for predicting no change", "least_change_taken_as_resolved": "26%"}, "refractive index": {"bar": "missed, with an error in a change of 4.1% among films, against a bar of 3.5% and 19% for predicting no change", "least_change_taken_as_resolved": "7%"}, "dielectric constant κ": {"bar": "missed, with an error in a change of 37% (45% among films), against a bar of 15% and 90% for predicting no change", "least_change_taken_as_resolved": "57%"}, "mean bond length": {"bar": "missed, with an error in a change of 2.7% among films, against a bar of 2% and 22% for predicting no change", "least_change_taken_as_resolved": "4%"}, "mean coordination number": {"bar": "missed, with an error in a change of 13% (15% among films), against a bar of 10% and 69% for predicting no change", "least_change_taken_as_resolved": "17%"}}}, "density_g_per_cm3": {"mean": 6.069, "standard_error": 0.021, "cells": 5}, "youngs_modulus_gpa": {"mean": 113.981, "standard_error": 5.894, "cells": 5}, "refractive_index": {"mean": 2.046, "standard_error": 0.007, "cells": 3}, "static_dielectric_constant": {"mean": 15.345, "standard_error": 0.277, "cells": 3}, "tauc_gap_ev": {"mean": 2.999, "standard_error": 0.108, "cells": 3}, "mean_coordination": {"mean": 5.554, "standard_error": 0.05, "cells": 5}, "mean_bond_length_angstrom": {"mean": 2.108, "standard_error": 0.004, "cells": 5}, "formation_energy_ev_per_atom": {"mean": -2.338, "standard_error": 0.008, "cells": 5}, "reuss_lower_bound_on_youngs_modulus_gpa": 98.451, "neighbours": {"Al": {"O": {"number": 4.433, "median_distance_angstrom": 1.799}}, "In": {"O": {"number": 5.623, "median_distance_angstrom": 2.158}}, "O": {"Al": {"number": 0.435, "median_distance_angstrom": 1.799}, "In": {"number": 2.389, "median_distance_angstrom": 2.158}, "Zr": {"number": 0.68, "median_distance_angstrom": 2.131}}, "Zr": {"O": {"number": 6.303, "median_distance_angstrom": 2.131}}}, "spectrum": {"note": "Near and below the gap it includes the defect states that so fast a quench leaves.", "photon_energy_ev": [2.0, 2.5, 3.0, 3.5, 4.0, 4.5, 5.0, 5.5, 6.0], "epsilon_2": [0.0, 0.0, 0.013, 0.132, 0.467, 0.839, 1.209, 1.558, 1.994]}, "notes_on_the_results": {"remarks": ["1 of the 6 melts showed Bragg peaks at first, and ended amorphous only when cooled again, faster.", "Cell 4 gave no relaxation. The relaxation stalled.", "HSE06's highest filled and lowest empty levels at Γ, which may be a defect's, lie 2.89, 2.89, 2.94 eV apart in the cells. It puts the six levels on each side of the gap 1.09 eV further apart, on average, than r²SCAN does.", "Tauc's line is fitted to the cells' mean r²SCAN spectrum of independent electrons, raised by that much, where α is 30,000 to 200,000 cm⁻¹. α first reaches 10,000 cm⁻¹ at 3.50 eV and 100,000 cm⁻¹ at 4.65 eV.", "The cells' own indices are 2.051, 2.032, 2.055, and those cells' mean density is 6.101 g/cm³."]}, "run_times": ["melt and quench on the learned potential PET-MAD-S 1.6 (with VASP's single points, to correct its pressure), 6 runs (98 to 101 atoms): 1,844 to 7,217 s each on 16 vCPUs (AMD EPYC, Intel Xeon).", "r²SCAN+rVV10 relaxation in VASP, 6 runs (98 to 101 atoms): 580 to 5,537 s each on 16 vCPUs (AMD EPYC, Intel Xeon).", "r²SCAN response to a field in VASP, 3 runs (98 to 101 atoms): 1,491 to 2,687 s each on 16 vCPUs (AMD EPYC, Intel Xeon).", "r²SCAN+rVV10 force constants in VASP, 3 runs (98 to 101 atoms): 849 to 1,146 s each on 16 vCPUs (AMD EPYC, Intel Xeon).", "r²SCAN+rVV10 elastic constants in VASP, 5 runs (98 to 101 atoms): 1,099 to 2,097 s each on 16 vCPUs (AMD EPYC, Intel Xeon).", "HSE06 levels in VASP, 3 runs (98 to 101 atoms): 183 to 305 s each on 16 vCPUs (AMD EPYC, Intel Xeon).", "r²SCAN optical spectrum in VASP, 3 runs (98 to 101 atoms): 2,051 to 2,225 s each on 16 vCPUs (AMD EPYC)."]}